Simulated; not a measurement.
{"formula": "Cs2SnI6", "space_group": "Fm-3m", "property": "relaxed structure and ground state", "method": {"name": "B3LYP", "program": "dft", "in_general": "The crystal is relaxed with density functional theory in a plane-wave PAW code, using B3LYP, a hybrid functional that was fitted to molecules, with a fifth of exact exchange, with spin. DFT starts from a learned potential's guess (PET-MAD or PET-OMat) where that lies near the starting structure, and from the starting structure too where the guess goes far. A few collinear magnetic orders are tried wherever a moment survives, and the relaxation keeps the starting symmetry unless such an order lowers it. All this is at 0 K, for perfectly ordered crystals, without zero-point energy, spin–orbit coupling, a Hubbard U or long-range dispersion forces. Here r²SCAN relaxes each crystal first and searches its magnetic orders. B3LYP then relaxes it again on a coarser k-mesh, and its energy is corrected to the usual mesh by the change that r²SCAN shows between the two. In HSE06, where we tested it, that leaves an error of about 2 meV per atom in an insulator, and up to 20 in a metal. Where both functionals give a crystal no moments and a gap of over 0.15 eV, and r²SCAN shows that the coarser mesh displaces its structure, that is corrected in the same way.", "caveats": ["Spin–orbit coupling, which is left out, may narrow this gap. In our tests on 207 iodides, pooled over methods from PBE and r²SCAN to hybrids and G₀W₀, it took 0.2 eV off the gap in the median, and up to 0.5."]}, "values": {"volume_Å3_per_atom": 52.22, "density_g_per_cm3": 4.05, "formation_energy_eV_per_atom": -1.013, "band_gap_eV": 1.49, "least_direct_gap_eV": 1.49, "magnetic_order": "none"}, "structure": {"cell": {"a": 12.342}, "sites": [["Cs", "8c", 0.25, 0.25, 0.25], ["Sn", "4a", 0, 0, 0], ["I", "24e", 0.2367, 0, 0]], "relaxed_in": "B3LYP", "starting_structure": "a measured one from the Crystallography Open Database", "before_relaxation": {"space_group": "Fm-3m", "cell": {"a": 11.628}, "sites": [["Cs", "8c", 0.25, 0.25, 0.25], ["Sn", "4a", 0, 0, 0], ["I", "24e", 0.2454, 0, 0]]}}, "measured": ["Measured at an unlisted temperature: a = 11.628 Å (Stoumpos et al., Inorganic Chemistry, 2013; COD 4335642). The relaxed volume is 19.6% larger. In the measured cell, the relaxed fractional coordinates put every atom within 0.11 Å of its measured place."], "notes_on_the_results": {"notes": ["Relaxed Cs₂SnI₆: space group Fm-3m, 9 atoms in the primitive cell, 52.22 Å³ per atom, 4.05 g/cm³", "Neighbours: Cs has 12 I at 4.37 Å [CsI₁₂ cuboctahedron]. Sn has 6 I at 2.92 Å [SnI₆ octahedron]. I has 1 Sn at 2.92 Å and 4 Cs at 4.37 Å.", "Formation energy: −1.013 eV per atom, from bcc Cs (space group Im-3m), grey Sn (space group Fd-3m) and solid I₂ (space group Cmce).", "Magnetism: no moments.", "r²SCAN had relaxed the crystal to 46.10 Å³ per atom.", "Band gap (B3LYP): 1.49 eV, direct, at Γ. Spin–orbit coupling, which is left out, may narrow this gap. In our tests on 207 iodides, pooled over methods from PBE and r²SCAN to hybrids and G₀W₀, it took 0.2 eV off the gap in the median, and up to 0.5. On this structure r²SCAN's gap is 0.68 eV, and direct."]}, "run_times": {"this_calculation": ["r²SCAN single point, 3 runs (9 atoms): from 6 s (3×3×3 k-mesh) to 10 s (128 k-points) on 4 vCPUs (Intel Xeon), summing to 25 s.", "r²SCAN relaxation, 2 runs (9 atoms): 12 s (5×5×5 k-mesh, 2 steps) and 16 s (4×4×4 k-mesh, 6 steps) on 4 vCPUs (Intel Xeon).", "B3LYP relaxation (9 atoms, 3×3×3 k-mesh, 5 steps): 78 s on 16 vCPUs (Intel Xeon).", "r²SCAN single point with band energies, 2 runs (9 atoms, 4×4×4 k-mesh): 6 s (bands at 2 k-points) and 10 s (bands at 20 k-points) on 4 vCPUs (Intel Xeon).", "B3LYP single point (9 atoms, 3×3×3 k-mesh): 10 s on 16 vCPUs (AMD EPYC).", "Together these used 28 vCPU-minutes."]}}